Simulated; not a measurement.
{"formula": "La2ZnIn8", "space_group": "P4/mmm", "property": "electric field gradients and quadrupole couplings", "method": {"name": "r²SCAN", "program": "dft", "known_error": "In our tests on 74 crystals, 83 quadrupole couplings of various elements lay typically 10% from the measured ones, and within 25% four times in five, though small ones can be far off."}, "notes": ["The gradients are for atoms at rest. Vzz is the tensor's principal value of largest size. A coupling is the size of eQVzz/h, for the isotope's tabulated quadrupole moment Q (Stone, IAEA, INDC(NDS)-0833, 2021). A site's number counts its element's sites in the structure's order.", "Spin–orbit coupling is left out, which can move the gradients at and beside In. In our tests it moved some heavy elements' by next to nothing, and Bi's in Bi₂Se₃ by over half."], "caution": "Some of these results are doubtful; see the notes after them.", "structure": {"cell": {"a": 4.839, "c": 12.286}, "sites": [["La", "2g", 0, 0, 0.3083], ["Zn", "1a", 0, 0, 0], ["In", "2e", 0, 0.5, 0.5], ["In", "2h", 0.5, 0.5, 0.3074], ["In", "4i", 0, 0.5, 0.1236]], "relaxed_in": "r²SCAN", "starting_structure": "a calculated one from the Alexandria database"}, "values": {"sites": {"La": {"Vzz_1e21_V_per_m2": null}, "Zn": {"Vzz_1e21_V_per_m2": -0.54, "asymmetry": 0.0, "isotope": "67Zn", "quadrupole_coupling_size_MHz": 1.59, "highest_NQR_line_MHz": 0.476}, "In1": {"Vzz_1e21_V_per_m2": 12.6, "asymmetry": 0.05, "Vzz_axis": "at right angles to c", "isotope": "115In", "quadrupole_coupling_size_MHz": 235, "highest_NQR_line_MHz": 39.2}, "In2": {"Vzz_1e21_V_per_m2": 10.9, "asymmetry": 0.0, "Vzz_axis": "along c", "isotope": "115In", "quadrupole_coupling_size_MHz": 203, "highest_NQR_line_MHz": 33.8}, "In3": {"Vzz_1e21_V_per_m2": 11.9, "asymmetry": 0.24, "Vzz_axis": "at right angles to c", "isotope": "115In", "quadrupole_coupling_size_MHz": 222, "highest_NQR_line_MHz": 36.8}}}, "ground_state": {"method": "r²SCAN", "program": "dft", "energy_above_hull_meV_per_atom": 28, "magnetic_order": "none"}, "notes_on_the_results": {"notes": ["In 10²¹ V/m², Vzz comes out as +0.46 (asymmetry 0.00) at La. That isn't given as a value, since it changes much with the k-points.", "By Löwdin's projections, In1's p orbital along the axis of Vzz holds 0.52 electrons, and the two across it 0.68 each on average; In2's p orbital along the axis of Vzz holds 0.55 electrons, and the two across it 0.68 each on average; In3's p orbital along the axis of Vzz holds 0.54 electrons, and the two across it 0.76 each on average. These counts move charge from anions to cations, so they compare only between sites with like neighbours, and to about 0.03 electron. In our tests such counts followed large changes of a gradient, but not always those of about 10%.", "At Zn, a coarser mesh of k-points may change the gradient by up to a quarter, or by 0.04 × 10²¹ V/m² where it is small."]}, "run_times": {"this_property": ["r²SCAN single point with electric field gradients (11 atoms, 726 k-points): 14 s on 16 vCPUs (AMD EPYC).", "r²SCAN single point with electric field gradients (11 atoms, 300 k-points): 23 s on 4 vCPUs (AMD EPYC).", "r²SCAN single point (11 atoms, 300 k-points): 31 s on 4 vCPUs (AMD EPYC).", "Together these used 7.3 vCPU-minutes."]}}